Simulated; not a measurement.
{"formula": "Ti2MoAl", "space_group": "Fm-3m", "property": "Bader charges", "method": {"name": "r²SCAN, with Bader's analysis of the density", "program": "our DFT code", "known_error": "In our tests on over 100 crystals, our DFT code's and VASP's mean charges of an element differed by 0.01 e in the median, and by about 0.3 e at most, in perchlorates, where our DFT code's match a calculation with all the electrons."}, "notes": ["A Bader charge is not an oxidation state: in a salt it's usually smaller, and in an alloy it also counts how the atoms share the space.", "Our own script averages the atoms' charges, and gives any maximum of the density on a bond between two like atoms of a non-metal or metalloid to those atoms.", "Electrons between the atoms, as in an electride, count as an atom's unless the density has a maximum there."], "structure": {"cell": {"a": 6.334}, "sites": [["Ti", "8c", 0.25, 0.25, 0.25], ["Mo", "4a", 0, 0, 0], ["Al", "4b", 0.5, 0.5, 0.5]], "relaxed_in": "r²SCAN", "starting_structure": "a calculated one from the Open Quantum Materials Database"}, "values": {"mean_charges_e": {"Ti": 1.1, "Mo": -1.56, "Al": -0.63}, "mean_basin_volumes_Å3": {"Ti": 11.1, "Mo": 23.8, "Al": 17.5}}, "ground_state": {"method": "r²SCAN", "program": "our DFT code", "energy_above_hull_meV_per_atom": 7, "magnetic_order": "none"}, "notes_on_the_results": {"notes": ["The remaining notes are on the crystal's structure and ground state.", "The crystal lies 7 meV per atom above another structure of this formula, one from OQMD in space group P4/mmm."]}, "run_times": {"this_property": ["Our DFT code, r²SCAN single point with Bader charges (4 atoms, 15×15×15 k-mesh): 13 s on 4 vCPUs (AMD EPYC)."]}}